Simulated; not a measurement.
{"property": "core-level binding energies and their shifts (XPS)", "surface": "bare β-Si₃N₄(0001)", "species": "SiMe3(NMe2) ((dimethylamino)trimethylsilane), adsorbed whole. Its N is bonded to 1 Si of the surface.", "structure_from": "r²SCAN+rVV10 in our DFT code relaxed it, after a search with a learned potential. It's the lowest structure found in which the adsorbate stays whole, but the search also met a lower product of a reaction. In that functional it lies at -2.44 eV from the clean slab and the free adsorbate.", "series": ["Core levels after adsorption of trimethylsilyl compounds, Me3SiX, on bare β-Si₃N₄(0001), changing the group X", "Core levels after adsorption of SiMe3(NMe2) on β-Si₃N₄(0001), changing how the surface is ended"], "slab": "The slab was cut from the bulk crystal, with five atomic planes. Its lowest layers are held at the bulk's places, and their cut bonds are capped with H. Its top was annealed with the learned potential PET-MAD-S 1.6, and r²SCAN+rVV10 then chose among several forms. Here its cell has 46 Si, 61 N, 33 H and 5 C in all, on 1.50 nm², which makes 0.67 of the added species per nm². This is the cleaved face, whose threefold Si and twofold N atoms have states in the gap. The crystal's own narrow channels run straight through the slab, to its held back. The clean face is metastable, as a rearranged form of a slab of 123 atoms lies about 1.5 eV lower in r²SCAN+rVV10.", "definition": "A binding energy is the energy that takes one electron out of that atom's core shell, with the other electrons relaxed and the nuclei held, as in the main line of an X-ray photoelectron spectrum (XPS). It counts from the clean face's vacuum level, with the substrate's own lines held where they are on the clean face, as spectra are aligned in practice. A measured spectrum counts from the sample's Fermi level, and so lies several eV lower, so it's the distances between the lines here, the substrate's included, that compare with one. A shift is this line less the other, so that a positive one is a higher binding energy. Its initial-state part is the change in the depth of the shell's Kohn–Sham level without a hole, and its final-state part is the rest, which is negative where the hole is better screened. Satellites, multiplets and vibrations are left out.", "method": "Plane-wave PAW DFT in VASP 6.6.1, in r²SCAN, HSE06 and PBEsol, all on that one structure, with a cutoff of 450 eV, real-space projectors, Gaussian smearing of 0.05 eV, the Γ point, and the Coulomb kernel cut off across the vacuum. The PAW files are Si_GW, N_GW, H and C. Each energy is the difference of two self-consistent total energies, with and without the hole (ΔSCF). The hole is spherical and has no spin, and the rest of the core is frozen. The runs have no spin. The electron leaves the slab. Our own classical correction turns the thin slab, with a hole in every cell, into a thick solid with one hole. It treats the hole as a charge in a layered dielectric (after Komsa and Pasquarello, Phys. Rev. Lett. 110, 095505, 2013), whose permittivity is the slab's own answer to a field in r²SCAN. With a hole the bands' fillings are held, with few or no empty bands, so VASP's warnings of too few bands and of their order are expected. The energy is minimised until a step gains under 3 meV, or for at most 16 steps (twice, if those still gain over 30), in PBEsol from the ground state's orbitals, and then in each other functional from the last one's. That aims at the state which grows out of the ground state, though where the hole pulls an empty level down, electrons can drift into it. Charges are Bader's, from critic2, and count the hole's own. They're only a rough guide to a shift, since a hole makes its atom's basin swell, and the border between two atoms of one element moves easily. So a species' gain of Bader electrons overstates what the hole draws from the slab, most of all where its atom is bonded to the surface. A bond here is a distance within about 0.4 Å of the sum of two covalent radii.", "scale": "The calculation gives only differences, so each functional is made to match one measured line of each element, which no shift depends on: Si 2p3/2 at 107.1 eV in SiH4 gas (our estimate from the 107.3 eV that Ozaki et al., 2016 give for Si 2p, which we take for the doublet's centre); N 1s at 405.52 eV in NH3 gas (as given by Jana and Herbert, 2023); C 1s at 290.84 eV in CH4 gas (as given by Wang and Chong, 2025).", "known_errors": "Our lab check was on OH, water and small molecules on oxides, half of them on TiO₂. r²SCAN missed 14 measured shifts between two lines of one element in one sample by 0.30 eV on average, or 11% of their mean size (HSE06 by 0.31 eV and PBEsol by 0.29 eV), and by 1.1 at most, and had the right sign in 14 of the 14 of 0.2 eV or more. It missed 4 distances between lines of unlike elements by 0.34 eV on average, or 0.16% (HSE06 by 0.26 eV and PBEsol by 0.53 eV), and by 0.5 at most. That met our own marks. It had no case like this one, with such a species on this sort of substrate, so these values' errors may be larger. On the molecules by which we chose the PAW files, r²SCAN's shifts differed on average from those of all-electron PySCF, whose whole core relaxes, by 0.18 eV for Si (7%; 6 molecules; 0.11 eV in the final-state part alone), 0.04 eV for N (1%; 8 molecules; 0.02 eV in the final-state part alone) and 0.05 eV for C (1%; 10 molecules; 0.03 eV in the final-state part alone). In tests on a few insulators and semiconductors, a line moved by 0.03 eV on average and 0.16 at most with the holes twice as far apart, at the same coverage (21 holes, in PBEsol); by 0.03 eV on average and 0.10 at most with a thicker slab (9 holes, in PBEsol); by 0.01 eV on average and 0.08 at most with a finer k-mesh (15 holes, in PBEsol); by 0.03 eV on average and 0.13 at most with a cutoff of 600 eV and exact projectors (9 holes, in r²SCAN). Between our thin slabs of one compound, the distance of the substrate's own lines from each other varies by up to about 0.4 eV (0.7 in SrTiO₃). No shift of a surface species from a free molecule was checked against measurements, and such a one also has the error of the face's vacuum level. The lines are for this coverage, and include the field of the species in the other cells. In three PBEsol tests outside metals, a quarter of the coverage moved a line by 0.14 to 0.37 eV, or 14 to 27% of the species' change to the vacuum level. A line also depends on its structure: bonds 0.02 Å shorter moved one molecule's Hf 4f by 0.22 eV.", "substrate": {"about": "Its own lines are of a hole on one atom near the clean slab's middle, which is only 3 Å under its outermost atoms, moved by their initial-state shifts to the mean of that element's atoms there.", "binding_energy_eV": {"Si 2p3/2": {"r²SCAN": 106.81, "HSE06": 106.81, "PBEsol": 106.73}, "N 1s": {"r²SCAN": 402.64, "HSE06": 402.66, "PBEsol": 402.81}}, "standard_deviation_of_those_atoms'_levels_in_r²SCAN_eV": {"Si": 0.15, "N": 0.25}, "electronic_permittivity_in_the_slab's_middle_in_r²SCAN": 4.3, "change_of_the_vacuum_level_from_the_clean_face's_in_r²SCAN_eV": -1.18}, "lines": [{"line": "Si 2p3/2", "atom": "Si1", "which_is": "Si in SiMe3(NMe2), bonded to 3 C and N", "atoms_like_it_with_itself": 1, "bond_lengths_ang": {"C": [1.87, 1.87, 1.87], "N": [1.9]}, "height_over_the_clean_face's_outermost_heavy_atom_ang": 2.7, "binding_energy_eV": {"r²SCAN": 107.01, "HSE06": 107.05, "PBEsol": 106.97}, "shifts": [{"from": "the substrate's own line", "eV": {"r²SCAN": 0.2, "HSE06": 0.23, "PBEsol": 0.24}, "initial-state_part_in_r²SCAN_eV": -0.11, "final-state_part_in_r²SCAN_eV": 0.31}, {"from": "free SiMe3(NMe2)'s Si bonded to N and 3 C", "eV": {"r²SCAN": 1.16, "HSE06": 1.17, "PBEsol": 1.11}, "initial-state_part_in_r²SCAN_eV": 2.23, "final-state_part_in_r²SCAN_eV": -1.07}], "in_r²SCAN": {"bader_charge_without_and_with_the_hole_e": [2.8, 1.89], "species'_gain_of_bader_electrons_with_the_hole": 0.13, "correction_for_the_hole's_images_already_included_eV": 2.36}}, {"line": "N 1s", "atom": "N2", "which_is": "N in SiMe3(NMe2), bonded to 2 C and Si, and to Si of the surface", "atoms_like_it_with_itself": 1, "bond_lengths_ang": {"C": [1.51, 1.51], "Si": [1.9], "surface Si": [1.91]}, "height_over_the_clean_face's_outermost_heavy_atom_ang": 1.6, "binding_energy_eV": {"r²SCAN": 405.76, "HSE06": 405.82, "PBEsol": 405.86}, "shifts": [{"from": "the substrate's own line", "eV": {"r²SCAN": 3.12, "HSE06": 3.17, "PBEsol": 3.05}, "initial-state_part_in_r²SCAN_eV": 2.87, "final-state_part_in_r²SCAN_eV": 0.25}, {"from": "free SiMe3(NMe2)'s N bonded to 2 C and Si", "eV": {"r²SCAN": 2.03, "HSE06": 2.06, "PBEsol": 1.98}, "initial-state_part_in_r²SCAN_eV": 3.58, "final-state_part_in_r²SCAN_eV": -1.55}], "in_r²SCAN": {"bader_charge_without_and_with_the_hole_e": [-1.61, -1.38], "species'_gain_of_bader_electrons_with_the_hole": 0.17, "correction_for_the_hole's_images_already_included_eV": 2.2}}, {"line": "C 1s", "atom": "C3", "which_is": "C in SiMe3(NMe2), bonded to 3 H and N", "atoms_like_it_with_itself": 1, "bond_lengths_ang": {"H": [1.09, 1.09, 1.09], "N": [1.51]}, "height_over_the_clean_face's_outermost_heavy_atom_ang": 1.9, "binding_energy_eV": {"r²SCAN": 290.97, "HSE06": 290.99, "PBEsol": 290.93}, "shifts": [{"from": "free SiMe3(NMe2)'s C bonded to 3 H and N", "eV": {"r²SCAN": -0.19, "HSE06": -0.18, "PBEsol": -0.21}, "initial-state_part_in_r²SCAN_eV": 1.17, "final-state_part_in_r²SCAN_eV": -1.36}], "in_r²SCAN": {"bader_charge_without_and_with_the_hole_e": [0.18, -0.86], "species'_gain_of_bader_electrons_with_the_hole": 0.15, "correction_for_the_hole's_images_already_included_eV": 2.21}}, {"line": "C 1s", "atom": "C4", "which_is": "C in SiMe3(NMe2), bonded to 3 H and N", "atoms_like_it_with_itself": 1, "bond_lengths_ang": {"H": [1.09, 1.09, 1.09], "N": [1.51]}, "height_over_the_clean_face's_outermost_heavy_atom_ang": 2.0, "binding_energy_eV": {"r²SCAN": 291.41, "HSE06": 291.43, "PBEsol": 291.35}, "shifts": [{"from": "free SiMe3(NMe2)'s C bonded to 3 H and N", "eV": {"r²SCAN": 0.25, "HSE06": 0.26, "PBEsol": 0.21}, "initial-state_part_in_r²SCAN_eV": 1.55, "final-state_part_in_r²SCAN_eV": -1.3}], "in_r²SCAN": {"bader_charge_without_and_with_the_hole_e": [0.25, -0.82], "species'_gain_of_bader_electrons_with_the_hole": 0.14, "correction_for_the_hole's_images_already_included_eV": 2.23}}, {"line": "C 1s", "atom": "C5", "which_is": "C in SiMe3(NMe2), bonded to 3 H and Si", "atoms_like_it_with_itself": 3, "bond_lengths_ang": {"H": [1.09, 1.09, 1.09], "Si": [1.87]}, "height_over_the_clean_face's_outermost_heavy_atom_ang": 2.8, "binding_energy_eV": {"r²SCAN": 290.14, "HSE06": 290.16, "PBEsol": 290.15}, "shifts": [{"from": "free SiMe3(NMe2)'s C bonded to 3 H and Si (the one at 289.62 eV in r²SCAN, 1.88 Å from its heavy neighbour)", "eV": {"r²SCAN": 0.51, "HSE06": 0.51, "PBEsol": 0.46}, "initial-state_part_in_r²SCAN_eV": 1.57, "final-state_part_in_r²SCAN_eV": -1.06}], "in_r²SCAN": {"bader_charge_without_and_with_the_hole_e": [-0.73, -1.43], "species'_gain_of_bader_electrons_with_the_hole": 0.1, "range_of_the_like_atoms'_initial-state_shifts_from_this_one_eV": [-0.09, 0.15], "correction_for_the_hole's_images_already_included_eV": 2.36}}, {"line": "Si 2p3/2", "atom": "Si6", "which_is": "surface Si bonded to 3 N, and to N of the species", "atoms_like_it_with_itself": 1, "bond_lengths_ang": {"N": [1.62, 1.76, 1.81], "species N": [1.91]}, "height_over_the_clean_face's_outermost_heavy_atom_ang": -0.2, "binding_energy_eV": {"r²SCAN": 106.91, "HSE06": 106.96, "PBEsol": 106.83}, "shifts": [{"from": "the substrate's own line", "eV": {"r²SCAN": 0.1, "HSE06": 0.15, "PBEsol": 0.1}, "initial-state_part_in_r²SCAN_eV": 0.16, "final-state_part_in_r²SCAN_eV": -0.06}], "in_r²SCAN": {"bader_charge_without_and_with_the_hole_e": [3.02, 2.87], "correction_for_the_hole's_images_already_included_eV": 1.99}}], "agreement_of_the_functionals": {"shifts_whose_sign_they_agree_on": 8, "shifts_whose_sign_they_disagree_on": 0, "their_mean_span": "0.06 eV, or 6% of the shifts' mean size"}, "clean_face's_top_atoms'_binding_energies_in_r²SCAN_eV": ["N bonded to 3 Si, 0.0 Å deep: 404.16", "Si bonded to 3 N, 0.5 Å deep: 107.24", "N bonded to 2 Si, 0.2 Å deep: 401.74", "Si bonded to 4 N, 1.6 Å deep: 106.64", "N bonded to 3 Si, 1.7 Å deep: 402.12", "N bonded to 3 Si, 1.7 Å deep: 402.98"], "structure": {"about": "In Å, with z along the outward normal. The atoms with lines are numbered, and the rest of the species and the slab's nearest atoms follow.", "cell_ang": [[13.158, 0.0, 0.0], [-6.579, 11.395, 0.0], [0.0, 0.0, 23.0]], "atoms": ["Si1 0.00 0.00 0.00", "N2 0.05 -1.51 -1.16", "C3 1.34 -2.22 -0.85", "C4 -1.08 -2.42 -0.75", "C5 1.67 0.83 0.07", "Si6 -0.29 -0.93 -2.95", "C -1.40 1.16 -0.44", "H -2.04 0.75 -1.23", "H -2.03 1.34 0.43", "H -1.01 2.13 -0.75", "C -0.37 -0.71 1.69", "H -0.29 0.12 2.39", "H 0.34 -1.48 2.02", "H -1.38 -1.11 1.77", "H 2.47 0.25 -0.38", "H 1.95 1.00 1.11", "H 1.64 1.81 -0.42", "H 1.49 -2.23 0.24", "H 2.17 -1.72 -1.34", "H 1.27 -3.24 -1.23", "H -2.01 -1.85 -0.69", "H -0.84 -2.85 0.22", "H -1.19 -3.20 -1.49", "N -1.90 -0.79 -2.99", "N 0.36 -1.72 -4.38", "N 0.56 0.66 -2.80", "N 0.57 -4.19 -3.00", "N 3.06 -0.69 -2.99", "Si -0.25 2.10 -3.24", "Si -2.80 -0.72 -4.38", "Si 2.21 0.64 -3.25", "Si -0.15 -0.95 -5.88", "N 0.52 3.48 -2.97", "Si -0.26 -5.53 -3.25", "Si 1.03 -3.32 -4.38", "N -3.55 -4.52 -2.96", "N -3.57 3.04 -2.96", "Si 3.45 -1.55 -4.38", "N -1.87 -0.78 -5.90", "N 2.75 -3.14 -4.40", "N 0.56 0.65 -5.89", "N -1.41 1.99 -4.48", "Si -4.33 -3.15 -3.23"]}, "run_times": ["the ground state of a slab in VASP, in PBEsol and then r²SCAN and then HSE06, with its answer to a field (145 atoms): 1,210 s on 16 vCPUs (AMD EPYC).", "a core hole of a slab in VASP, in PBEsol and then r²SCAN and then HSE06, 6 runs (145 atoms): 618 to 1,384 s each on 16 vCPUs (AMD EPYC)."]}